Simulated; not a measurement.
{"formula": "LaNdN2", "space_group": "R-3m", "property": "effective masses", "method": {"name": "r²SCAN without spin–orbit coupling or phonons, as the bare bands' conductivity masses, averaged over each edge's carriers at 300 K", "program": "Our DFT code and BoltzTraP2 26.3.1"}, "notes": ["A carrier's mass is the harmonic mean over directions.", "The distance to the next band is the least at one k-point, among the states within 0.1 eV of the edge.", "Real 4f levels, which are left out, can lie within the gap, and then take the place of a band edge.", "Coordinates of k are in the reciprocal axes of the conventional cell.", "The remaining notes are on the crystal's structure and ground state.", "Nd is calculated as trivalent, with its 4f electrons held in the core, so their moment and levels are left out. Its PAW file is pslibrary's, regenerated with an added f projector that was set by agreement with VASP."], "caution": "Some of these results are doubtful; see the notes after them.", "structure": {"cell": {"a": 3.696, "c": 18.141}, "sites": [["La", "3a", 0, 0, 0], ["Nd", "3b", 0, 0, 0.5], ["N", "6c", 0, 0, 0.2485]], "relaxed_in": "r²SCAN", "starting_structure": "a calculated one from the Materials Project"}, "values": {"electron_mass_mₑ": 0.18, "electron_masses_by_direction_mₑ": {"in the ab plane": 0.18, "along c": 0.19}, "electron_density_of_states_mass_mₑ": 0.54, "effective_density_of_conduction_states_at_300_K_per_cm3": 9.9e+18, "conduction_bottom_at": "zone-boundary point k = (0, 0.5, 1)", "distance_to_the_next_conduction_band_eV": 3.73, "hole_mass_mₑ": 0.37, "hole_masses_by_direction_mₑ": {"in the ab plane": 0.34, "along c": 0.43}, "hole_density_of_states_mass_mₑ": 1.6, "effective_density_of_valence_states_at_300_K_per_cm3": 5e+19, "valence_top_at": "zone-boundary point k = (0, 0.5, 1)", "distance_to_the_next_valence_band_eV": 0.01}, "ground_state": {"method": "r²SCAN", "program": "our DFT code", "energy_above_hull_meV_per_atom": 10, "magnetic_order_without_4f_moments": "none"}, "notes_on_the_results": {"notes": ["The gap of these bands, 0.32 eV, is well under HSE06's, 0.77, so a light band's mass is probably too light.", "The remaining notes are on the crystal's structure and ground state.", "In r²SCAN, a gap as narrow as this crystal's is often half the real one, or less."], "on_the_method": {"known_error": "These bands' gap is far from HSE06's, which our tests don't cover, and a light band's mass can then be off by a factor of two or more."}}, "run_times": {"this_property": ["Our DFT code, r²SCAN single point with band energies, 5 runs (4 atoms, 338 k-points): from 9 s (bands at 98 k-points) to 28 s (bands at 320 k-points) on 4 vCPUs (Intel Xeon), summing to 81 s.", "BoltzTraP2, band interpolation and Boltzmann transport (4 atoms, 4 bands, 611 irreducible k-points): 12 s on 4 vCPUs (AMD EPYC).", "Together these used 6.2 vCPU-minutes."]}}